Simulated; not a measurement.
{"formula": "CrFe2Pt", "space_group": "P4/mmm", "property": "Bader charges", "method": {"name": "r²SCAN, with Bader's analysis of the density", "program": "our DFT code", "known_error": "In our tests on over 100 crystals, our DFT code's and VASP's mean charges of an element differed by 0.01 e in the median, and by about 0.3 e at most, in perchlorates, where our DFT code's match a calculation with all the electrons."}, "notes": ["A Bader charge is not an oxidation state: in a salt it's usually smaller, and in an alloy it also counts how the atoms share the space.", "Our own script averages the atoms' charges, and gives any maximum of the density on a bond between two like atoms of a non-metal or metalloid to those atoms.", "Electrons between the atoms, as in an electride, count as an atom's unless the density has a maximum there.", "The values leave out spin–orbit coupling.", "The remaining notes are on the crystal's structure and ground state.", "r²SCAN puts the magnetic metals Cr, Fe and Co too low in energy beside many of their compounds, so one that has been made can seem unstable, most of all where that element is among its competing phases.", "r²SCAN can give a metal moments that are too large, or that the real one lacks, and can choose the wrong order."], "structure": {"cell": {"a": 3.711, "c": 3.824}, "sites": [["Cr", "1a", 0, 0, 0], ["Fe", "2e", 0, 0.5, 0.5], ["Pt", "1c", 0.5, 0.5, 0]], "relaxed_in": "r²SCAN", "starting_structure": "a calculated one from the Alexandria database"}, "values": {"mean_charges_e": {"Cr": 0.82, "Fe": 0.28, "Pt": -1.38}, "mean_basin_volumes_Å3": {"Cr": 10.3, "Fe": 11.5, "Pt": 19.4}}, "ground_state": {"method": "r²SCAN", "program": "our DFT code", "energy_above_hull_meV_per_atom": 28, "magnetic_order": "ferrimagnetic"}, "run_times": {"this_property": ["Our DFT code, r²SCAN single point with Bader charges (4 atoms, 3,888 k-points, spin-polarised): 2.0 min on 4 vCPUs (Intel Xeon)."]}}